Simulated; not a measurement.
{"formula": "Sr2ZnPtO6", "space_group": "R-3", "property": "phonon spectrum", "method": {"name": "harmonic phonons by finite displacements in r²SCAN", "program": "The DFT code for the forces and phonopy 4.13 for the interpolation, with our own scripts for the force constants and sums", "known_error": "In our tests on crystals that r²SCAN makes magnetic metals, the highest optical frequency at Γ, without any longitudinal shift, was typically 4% from the measured one and at worst 19% (12 crystals), but it gave a stable ferromagnet (hcp Co) a large imaginary mode in two programs."}, "notes": ["The force constants are from frozen waves at 4 distinct wavevectors, on a superlattice that is at least 11 Å across. The softest waves were calculated again with more k-points.", "The electrons are smeared by 0.15 eV, which weakens any anomaly that comes from the Fermi surface.", "The sums over the modes are given whether or not the crystal survives to each temperature, and leave out anharmonicity, thermal expansion, the electrons' part and the spins' part.", "The k-points can move a metal's low modes far: in our tests a denser mesh raised one by half in one metal, and made a large imaginary one real in another.", "The spectrum is that of this magnetic state, and weak moments that the real metal lacks could hide an instability.", "An instability that the Fermi surface causes between the calculated wavevectors could be missed, as could a weak one to a uniform strain.", "The Debye temperature is that of a Debye spectrum with the same mean frequency, and can lie far from the usual one, which rests on the sound waves.", "The dispersion's lines are in the reciprocal axes of the conventional cell, and run from Γ up to the wave that doubles the primitive cell. A point with * is interpolated, which is least sure for the lowest branches, and can make a real mode imaginary.", "Wavevectors q are in the reciprocal axes of the conventional cell.", "The values leave out spin–orbit coupling.", "The remaining notes are on the crystal's structure and ground state.", "Without a U, r²SCAN can turn an insulating oxide or halide with moments into a metal.", "The magnetic orders were compared without spin–orbit coupling, which is strong on Pt, and can change which is lowest.", "r²SCAN can give a metal moments that are too large, or that the real one lacks, and can choose the wrong order."], "caution": "Some of these results are doubtful; see the notes after them.", "structure": {"cell": {"a": 5.643, "c": 13.498}, "sites": [["Sr", "6c", 0, 0, 0.2498], ["Zn", "3a", 0, 0, 0], ["Pt", "3b", 0, 0, 0.5], ["O", "18f", 0.0101, 0.4522, 0.2488]], "relaxed_in": "r²SCAN", "starting_structure": "a calculated one from the Open Quantum Materials Database"}, "values": {"has_imaginary_modes": false, "highest_frequency_cm-1": 711, "optical_frequencies_at_gamma_cm-1": [48, 48, 115, 123, 141, 141, 156, 156, 173, 181, 181, 205, 241, 241, 294, 313, 332, 335, 335, 379, 379, 497, 497, 596, 615, 615, 692], "frequencies_at_zone_boundary_cm-1": {"q = (0, 1/2, 1)": [49, 77, 88, 100, 101, 110, 110, 121, 127, 146, 180, 188, 193, 202, 255, 255, 267, 293, 313, 324, 332, 359, 391, 402, 470, 540, 600, 614, 618, 662], "q = (1/2, 0, 1/2)": [54, 59, 84, 91, 99, 112, 123, 125, 147, 148, 163, 181, 184, 186, 232, 243, 269, 302, 304, 318, 344, 358, 380, 401, 533, 539, 553, 572, 623, 711], "q = (0, 0, 3/2)": [76, 76, 92, 92, 93, 100, 154, 154, 155, 155, 156, 172, 186, 186, 240, 268, 268, 290, 336, 352, 352, 354, 355, 355, 539, 539, 561, 561, 614, 711]}, "dispersion_cm-1": {"(ζ, 0, 0)": {"ζ = 0": [0, 0, 0, 48, 48, 115, 123, 141, 141, 156, 156, 173, 181, 181, 205, 241, 241, 294, 313, 331, 335, 335, 379, 379, 497, 497, 596, 615, 615, 692], "ζ = 3/4*": [63, 77, 96, 98, 100, 108, 116, 139, 143, 152, 158, 182, 186, 193, 236, 254, 268, 305, 307, 326, 340, 363, 372, 389, 506, 538, 567, 599, 612, 700], "ζ = 3/2": [49, 77, 88, 100, 101, 110, 110, 121, 127, 146, 180, 188, 193, 202, 255, 255, 267, 293, 313, 324, 332, 359, 391, 402, 470, 540, 600, 614, 618, 662]}, "(ζ, ζ, 0)": {"ζ = 0": [0, 0, 0, 48, 48, 115, 123, 141, 141, 156, 156, 173, 181, 181, 205, 241, 241, 294, 313, 331, 335, 335, 379, 379, 497, 497, 596, 615, 615, 692], "ζ = 1/3*": [63, 82, 85, 97, 101, 104, 116, 123, 134, 149, 169, 187, 192, 195, 243, 253, 264, 297, 304, 326, 333, 359, 396, 399, 507, 520, 577, 607, 619, 689], "ζ = 1/2": [49, 77, 88, 100, 101, 110, 110, 121, 127, 146, 180, 188, 193, 202, 255, 255, 267, 293, 313, 324, 332, 359, 391, 402, 470, 540, 600, 614, 618, 662]}, "(0, 0, ζ)": {"ζ = 0": [0, 0, 0, 48, 48, 115, 123, 141, 141, 156, 156, 173, 181, 181, 205, 241, 241, 294, 313, 331, 335, 335, 379, 379, 497, 497, 596, 615, 615, 692], "ζ = 3/4*": [47, 47, 87, 87, 93, 106, 120, 147, 147, 153, 153, 177, 184, 184, 225, 254, 254, 303, 312, 337, 337, 345, 373, 373, 510, 510, 596, 596, 604, 702], "ζ = 3/2": [76, 76, 92, 92, 93, 100, 154, 154, 155, 155, 156, 172, 186, 186, 240, 268, 268, 290, 336, 352, 352, 354, 355, 355, 539, 539, 561, 561, 614, 711]}}, "density_of_states": {"bin_width_cm-1": 40, "percent_of_modes": [0, 7, 15, 13, 11, 2, 8, 7, 8, 7, 1, 0, 3, 3, 5, 5, 0, 3]}, "mean_frequency_cm-1": 282, "mean_frequency_by_element_cm-1": {"Sr": 121, "Zn": 173, "Pt": 194, "O": 368}, "debye_temperature_of_the_mean_frequency_K": 540, "widest_gap_cm-1": 67, "branch_groups": [{"branches": 17, "range_cm-1": [0, 270], "kinetic_energy_percent": {"O": 35, "Sr": 35, "Zn": 17, "Pt": 13}}, {"branches": 7, "range_cm-1": [290, 403], "kinetic_energy_percent": {"O": 91}}, {"branches": 2, "range_cm-1": [470, 545], "kinetic_energy_percent": {"O": 96}}, {"branches": 3, "range_cm-1": [553, 624], "kinetic_energy_percent": {"O": 95}}, {"branches": 1, "range_cm-1": [662, 711], "kinetic_energy_percent": {"O": 96}}], "zero_point_energy_meV_per_atom": 52.4, "vibrational_free_energy_meV_per_atom": {"50 K": 52, "100 K": 49, "200 K": 36, "298 K": 14, "600 K": -92, "1000 K": -289}, "vibrational_entropy_J_per_K_mol_atoms": {"50 K": 2.3, "100 K": 7.6, "200 K": 17.6, "298 K": 25.3, "600 K": 41.0, "1000 K": 53.3}, "isochoric_heat_capacity_J_per_K_mol_atoms": {"50 K": 4.8, "100 K": 10.9, "200 K": 17.7, "298 K": 20.8, "600 K": 23.7, "1000 K": 24.5}, "isochoric_specific_heat_at_298_K_J_per_g_K": 0.391, "mean_on_site_force_constant_N_per_m": {"Sr": 89, "Zn": 126, "Pt": 692, "O": 156}, "rms_displacement_along_one_axis_at_298_K_Å": {"Sr": 0.095, "Zn": 0.077, "Pt": 0.061, "O": 0.11}, "rms_displacement_along_one_axis_at_0_K_Å": {"Sr": 0.043, "Zn": 0.041, "Pt": 0.027, "O": 0.064}, "rms_displacement_by_axis_at_298_K_Å": {"Sr": {"c": 0.095, "perpendicular to c": 0.095}, "Zn": {"c": 0.077, "perpendicular to c": 0.077}, "Pt": {"c": 0.062, "perpendicular to c": 0.061}, "O": {"c": 0.118, "perpendicular to c": 0.106}}}, "ground_state": {"method": "r²SCAN", "program": "dft", "energy_above_hull_meV_per_atom": 34, "magnetic_order": "ferromagnetic"}, "notes_on_the_results": {"notes": ["The zone's boundary is listed only where a wave doubles the cell. The softest mode there has 55% of its kinetic energy on O and 45% on Sr. O moves furthest.", "It's calculated as a metal, without LO–TO splitting, so if the real crystal has a gap, the top of each band of modes may be too low.", "The forces are those of its calculated ferromagnetic order at 0 K.", "The remaining notes are on the crystal's structure and ground state.", "By the formula's charges, its Pt has four 5d electrons, and in an octahedron spin–orbit coupling usually leaves such an ion with no moment (J = 0). So the real crystal may well have no moments on Pt, and no order of them. In our tests K₂OsBr₆ and Ba₂YIrO₆ kept their moments even with the coupling, though both are really non-magnetic (Warzanowski et al., doi:10.1103/PhysRevB.108.125120, 2023; and Hammerath et al., arXiv:1707.06027, 2017)."]}, "run_times": {"this_property": ["r²SCAN single point, 70 runs (spin-polarised): from 14 s (10 atoms, 8×8×8 k-mesh) to 2.5 min (20 atoms, 648 k-points) on 16 vCPUs (AMD EPYC), summing to 85 min.", "phonopy, phonon spectrum and thermal properties from given force constants (10 atoms): 1 s on 4 vCPUs (Intel Xeon).", "phonopy, phonon density of states from given force constants (10 atoms): 1 s on 4 vCPUs (Intel Xeon).", "phonopy, phonon dispersion from given force constants (10 atoms): 2 s on 4 vCPUs (Intel Xeon).", "Together these used 23 vCPU-hours."]}}